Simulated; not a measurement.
{"series": "Exchange of iPr-fmd in M(iPr-fmd)3 with HF, in the gas", "what_changes": "the central atom, M", "about": "These values are gathered from the members' own records, and the series may have further members that aren't given here. A pair of members is compared in the methods that have both. The methods disagree on it if two put it in opposite orders, each by more than any stated margin, and it's otherwise too close to tell if one is within that margin. Signs are counted likewise. A percentage is null where the mean size is within the margin. Agreement between methods doesn't show that they're right.", "quantities": [{"quantity": "the reaction's enthalpy at 298 K, in kJ/mol", "methods_and_checks": ["Single points, in Gaussian bases, on PBE0-D3(BJ) structures, with shared vibrational and spin–orbit terms. CCSD(T) is in a triple-zeta basis, with MP2's correction to quadruple zeta. A member may never have been made. The check that follows covers only the members that are marked as within it. On 30 measured exchange enthalpies (nearly all the mean, per ligand, of replacing all of a centre's halides, methyls or hydrides with HF or water), ωB97M-V is off by a mean of 5 kJ/mol (11%), and passes the marks that were set beforehand."], "members": [{"member": "Y(iPr-fmd)3", "ωB97M-V": -16.6, "PBE0-D3(BJ)": -22.4, "r²SCAN-D4": -30.9, "ωB97M(2)": -16.2}, {"member": "La(iPr-fmd)3", "ωB97M-V": -36.4, "PBE0-D3(BJ)": -37.9, "r²SCAN-D4": -48.2, "ωB97M(2)": -32.7}, {"member": "In(iPr-fmd)3", "ωB97M-V": 9.5, "PBE0-D3(BJ)": 6.0, "r²SCAN-D4": -0.9, "ωB97M(2)": 9.8}], "agreement": {"margin": 4.0, "all methods": {"on_each_member's_sign": {"agree": 2, "disagree": 0, "too_close_to_tell": 1}, "on_each_pair's_order": {"agree": 3, "disagree": 0}}, "PBE0-D3(BJ) against ωB97M-V": {"on_each_member's_sign": {"agree": 3, "disagree": 0}, "on_each_pair's_order": {"agree": 3, "disagree": 0}, "mean_difference": -3.6, "mean_absolute_difference_as_percent_of_the_mean_size": 17.3, "mean_absolute_difference_in_changes_between_members_as_percent_of_their_mean_size": 9.4}, "r²SCAN-D4 against ωB97M-V": {"on_each_member's_sign": {"agree": 2, "disagree": 0, "too_close_to_tell": 1}, "on_each_pair's_order": {"agree": 3, "disagree": 0}, "mean_difference": -12.2, "mean_absolute_difference_as_percent_of_the_mean_size": 58.4, "mean_absolute_difference_in_changes_between_members_as_percent_of_their_mean_size": 8.5}, "ωB97M(2) against ωB97M-V": {"on_each_member's_sign": {"agree": 3, "disagree": 0}, "on_each_pair's_order": {"agree": 3, "disagree": 0}, "mean_difference": 1.47, "mean_absolute_difference_as_percent_of_the_mean_size": 7.0, "mean_absolute_difference_in_changes_between_members_as_percent_of_their_mean_size": 7.4}}}]}